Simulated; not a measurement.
{"formula": "Sr4Al6O12Te", "space_group": "I-43m", "property": "electronic permittivity and Born charges", "method": {"name": "HSE06 perturbation theory, with the ions held, on the structure from r²SCAN", "program": "dft", "known_error": "In our tests of HSE06 on 19 crystals without moments, the electronic permittivity was typically 2% from the measured one, and at worst 35% too low."}, "notes": ["Those differ slightly, which adds to the error of any difference between the runs, and can by itself fail a check.", "The indices and the reflectance, at normal incidence, hold well below the gap and above the vibrations, and the polarisability is by Clausius and Mossotti's relation.", "Tensors have x along a and y in the plane of a and b, and a Born tensor is that of the atom at its site's listed position, with a row for each direction of the field.", "The structure's stability wasn't tested in HSE06.", "The values leave out spin–orbit coupling.", "The remaining notes are on the crystal's structure and ground state.", "The gap in r²SCAN is typically 20 to 30% too narrow, by our tests.", "With spin–orbit coupling a gap in r²SCAN is usually too narrow, so it needn't be nearer the real one than the gap without."], "caution": "Some of these results are doubtful; see the notes after them.", "values": {"electronic_permittivity": 2.84, "refractive_index": 1.68, "principal_refractive_indices": [1.684, 1.684, 1.684], "birefringence": 0.0, "reflectance_below_the_gap": 0.065, "electronic_polarisability_Å3_per_formula_unit": 37.6, "electronic_permittivity_tensor": [[2.84, 0, 0], [0, 2.84, 0], [0, 0, 2.84]], "born_charges_e": [{"site": "Sr", "mean": 2.33}, {"site": "Al", "mean": 2.55, "tensor": [[2.26, 0, 0], [0, 2.69, -0.02], [0, 0.02, 2.69]]}, {"site": "O", "mean": -1.89, "tensor": [[-1.9, 0.45, -0.01], [0.45, -1.9, -0.01], [0, 0, -1.88]]}, {"site": "Te", "mean": -1.88}]}, "structure": {"cell": {"a": 9.393}, "sites": [["Sr", "8c", 0.2075, 0.2075, 0.2075], ["Al", "12d", 0.25, 0.5, 0], ["O", "24g", 0.1564, 0.1564, 0.4653], ["Te", "2a", 0, 0, 0]], "relaxed_in": "r²SCAN", "starting_structure": "a calculated one from the Materials Project"}, "ground_state": {"method": "r²SCAN", "program": "dft", "energy_above_hull_meV_per_atom": 0, "magnetic_order": "none"}, "notes_on_the_results": {"notes": ["The field's k-mesh was a little too coarse. So HSE06's response is corrected by two thirds of the change that r²SCAN shows from that mesh to a converged one, since HSE06's electronic permittivity changed by about that share in our tests. Uncorrected, the mean electronic permittivity is 2.82."]}, "run_times": {"this_property": ["HSE06 single point (23 atoms, 2×2×2 k-mesh): 15 s on 16 vCPUs (AMD EPYC).", "HSE06 DFPT permittivity and Born charges with their ground state (23 atoms, 2×2×2 k-mesh): 3.0 min on 16 vCPUs (AMD EPYC).", "r²SCAN DFPT permittivity and Born charges with their ground state (23 atoms, 2×2×2 k-mesh): 54 s on 4 vCPUs (AMD EPYC).", "r²SCAN DFPT permittivity and Born charges with their ground state (23 atoms, 3×3×3 k-mesh, further k-points of its own for the field's response): 15 s on 16 vCPUs (AMD EPYC).", "Together these used 59 vCPU-minutes."]}}